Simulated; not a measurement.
{"material": "amorphous SiO₂/largely crystalline HfO₂ with an oxide layer of 50% Nb and 50% P", "family": "dipole layers between amorphous silica and largely crystalline hafnia", "design": {"dopant": "P", "codopant": "Nb", "share": 50}, "added_cations_1e14_per_cm2": {"Nb": 3.63, "P": 3.63}, "method": "Learned potentials made this structure. NEP89 quenched the two films, and PET-MAD relaxed them, and then, with every mass set to 25 u, melted the middle of the stack at 5000 K, held it at 3200 K for 4.5 ps, cooled it to 1400 K in 9 ps and then to 100 K, and relaxed it. r²SCAN at 500 eV (PAW, Γ point, dipole correction) then relaxed it for up to 12 steps, towards 0.12 eV/Å. Atoms tagged 0 stayed where the potentials put them, and those tagged 2 moved as one body. The undoped stacks' and crystalline oxides' values were calculated beforehand in the DFT code, with the same PAW files. A threshold shift is the vacuum step of a blank, which is the same stack with a layer of HfO₂, less this stack's. In trials with P alone, no chain of bonds joined the silica to the hafnia in 3 of 16 cells. The shift of such a cell is that of two separate faces with the oxide between them, and not of a bonded gate stack.", "check_against_measurements": "This method missed its check: for six elements, differences between mean shifts were 0.32 V off, where 0.25 was allowed and predicting no change gives 0.44. That supports a large change's direction, and not its size. The other quantities are unchecked. No measured shift was compared for Nb. No measured shift was compared for P.", "limits": "There is no silicon channel, gate metal or fixed charge, and the layer was put at the interface by hand. The potentials have no explicit long-range electrostatics. PET-MAD's energies favour large dipoles more than r²SCAN's do, so it probably exaggerates differences between layers. The slab's free faces can set its gap. The melt's height is fixed by an assumed volume for each oxide, which the added thickness mostly repeats.", "note": "This is one small glass. Its step scatters from glass to glass by 0.6 to 1.2 V, depending on the layer, so only the mean of many is a prediction. A state's shares are as the DFT code divides it among the atoms, and another division would give other shares.", "zero_of_the_shifts": "The blank only adds HfO₂ to HfO₂, which should shift nothing, yet its vacuum step lies 0.26 ± 0.05 V from that of the stack with no layer, for an unknown cause. So the zero of these shifts is unsure by about that much, and those from the blank were mostly more negative than the measured ones.", "threshold_shift_of_all_cells_V": {"mean": -0.368, "standard_error": 0.099, "cells": 125, "mean_from_the_stack_with_no_layer": -0.098}, "r2SCAN": {"vacuum_step_hafnia_less_silica_eV": -0.822, "slab_gap_eV": 3.381, "highest_filled_state_shares": {"O": 0.95, "Si": 0.0, "Hf": 0.04, "Nb": 0.0, "P": 0.01}, "lowest_empty_state_shares": {"O": 0.31, "Si": 0.01, "Hf": 0.01, "Nb": 0.65, "P": 0.01}, "threshold_shift_V": -0.818, "largest_force_left_eV_per_angstrom": 1.481, "dopants": {"Nb": {"effective_coordination_number": 4.45, "oxygen_bond_angstrom": 1.925, "share_of_its_oxygens_on_Si": 0.37, "share_of_its_oxygens_on_Hf": 0.26}, "P": {"effective_coordination_number": 3.93, "oxygen_bond_angstrom": 1.539, "share_of_its_oxygens_on_Si": 0.31, "share_of_its_oxygens_on_Hf": 0.38}}, "Si_O_Si_bridges": 44, "oxygens_on_one_Si": 10, "O_O_bonds": 0}, "HSE06_on_that_structure": {"vacuum_step_hafnia_less_silica_eV": -0.912, "slab_gap_eV": 4.489}, "structure_from_the_learned_potentials": {"cell_angstrom": [10.5, 10.5, 30.0], "elements": "O O Si O Si O Si O O O O Si O Si O O Si O O O O O O Si O O O O Si O O O Si Si Si O O Si O O Si O Si O O Si Si O O Si O Si Si O Si Si O O O O O O O O O O O Si O O Si Si O O Hf Hf O O O Hf Hf O O O O Hf Hf O Hf O Hf Hf O O O O O O O Hf Hf O O O O O O O O O Hf Hf O O O Hf Hf O O Hf O Hf O O O O Hf O Hf Hf O Hf Hf O O O O O Hf O Hf O O O O O O Nb O O O O O O Nb O P Nb O O O O Nb P O O P O O O P O", "tags": "0000110011101101010100000011000010000101101100111010111101000110010010101112212211121221222121112122111121111221121212222122211122211222121212211111111111111111111111111111", "positions_angstrom": [[2.664, 7.051, 7.433], [5.564, 3.476, 7.904], [6.219, 0.589, 6.934], [2.446, 10.055, 8.844], [8.036, 3.465, 11.369], [5.883, 0.579, 10.17], [6.163, 3.412, 6.403], [1.375, 8.033, 5.4], [3.646, 4.131, 13.264], [6.439, 6.781, 9.982], [7.531, 10.396, 12.641], [8.824, 4.387, 7.222], [9.39, 4.141, 11.06], [4.791, 1.482, 10.918], [7.292, 1.156, 8.046], [0.239, 6.02, 11.632], [5.41, 6.345, 5.91], [3.934, 7.164, 9.77], [6.736, 7.254, 5.601], [9.572, 8.646, 11.821], [0.376, 8.959, 7.651], [8.032, 5.595, 7.901], [9.531, 3.603, 8.462], [0.558, 3.048, 8.484], [3.46, 4.846, 8.482], [6.916, 9.828, 6.199], [6.866, 4.582, 11.572], [7.611, 2.479, 10.183], [0.179, 8.973, 6.053], [4.008, 6.889, 5.216], [3.392, 2.081, 8.504], [5.607, 4.732, 5.586], [0.528, 4.337, 11.298], [7.649, 8.38, 6.392], [3.836, 6.4, 8.36], [9.908, 4.815, 6.081], [5.872, 1.86, 5.937], [8.934, 10.151, 11.77], [5.21, 6.528, 7.509], [0.859, 7.902, 9.941], [0.427, 1.84, 13.076], [7.77, 8.082, 8.002], [5.113, 7.009, 10.899], [8.976, 6.896, 9.973], [9.162, 8.438, 5.754], [3.307, 0.58, 7.882], [7.744, 6.795, 8.979], [9.838, 0.874, 12.337], [0.583, 3.369, 12.639], [0.934, 4.253, 5.975], [1.051, 10.272, 10.645], [4.21, 3.451, 8.768], [7.376, 1.002, 9.635], [5.438, 1.812, 12.429], [1.096, 9.259, 9.135], [6.908, 1.263, 13.214], [0.987, 2.714, 5.354], [4.619, 3.025, 10.363], [1.383, 4.032, 7.505], [1.86, 5.415, 5.342], [4.829, 0.07, 7.63], [0.975, 3.256, 10.014], [8.486, 10.464, 10.213], [2.594, 0.757, 6.427], [7.766, 3.491, 6.422], [1.832, 1.088, 12.665], [0.278, 0.039, 5.546], [2.464, 6.873, 5.813], [5.047, 7.988, 12.127], [0.528, 1.597, 7.735], [10.17, 7.345, 10.938], [1.073, 1.298, 6.206], [4.47, 5.173, 18.766], [1.711, 2.065, 19.825], [8.561, 5.493, 20.699], [2.424, 8.744, 24.363], [0.954, 8.747, 22.97], [7.975, 8.045, 18.821], [8.924, 8.755, 22.763], [2.426, 1.742, 24.363], [8.86, 8.663, 20.632], [10.141, 0.045, 21.112], [7.669, 7.144, 21.152], [1.278, 10.495, 24.784], [0.516, 3.407, 17.296], [2.425, 5.24, 24.361], [10.342, 3.493, 23.248], [9.746, 3.486, 21.047], [7.679, 5.246, 24.347], [3.723, 6.993, 24.733], [5.088, 6.995, 23.258], [3.435, 1.585, 20.668], [3.722, 10.493, 24.738], [4.928, 0.053, 21.077], [7.786, 2.592, 12.762], [4.692, 6.754, 14.925], [8.925, 1.745, 22.765], [7.695, 10.298, 20.335], [0.957, 5.243, 22.965], [5.086, 10.494, 23.26], [3.599, 5.448, 20.539], [9.834, 5.384, 19.076], [4.478, 1.679, 19.002], [1.772, 4.939, 19.844], [3.671, 8.748, 22.777], [6.84, 2.145, 20.309], [10.232, 6.971, 21.117], [4.444, 3.535, 20.935], [6.517, 1.491, 14.721], [6.2, 8.746, 22.964], [5.089, 3.494, 23.257], [0.406, 3.554, 19.247], [9.778, 1.707, 19.004], [6.202, 1.743, 22.971], [5.845, 4.108, 16.924], [10.344, 6.995, 23.246], [3.916, 8.704, 20.597], [8.975, 6.998, 24.716], [6.532, 10.492, 24.782], [7.677, 8.746, 24.349], [8.928, 5.246, 22.762], [4.998, 5.995, 16.759], [1.278, 3.495, 24.784], [8.974, 10.497, 24.726], [3.674, 1.741, 22.777], [2.526, 7.31, 20.165], [0.896, 0.05, 19.17], [1.123, 7.247, 17.291], [7.68, 1.743, 24.353], [10.34, 10.497, 23.25], [3.722, 3.49, 24.733], [6.144, 0.492, 19.21], [8.724, 1.595, 20.688], [6.202, 5.246, 22.963], [6.533, 3.498, 24.778], [1.281, 6.992, 24.779], [4.804, 6.965, 21.198], [8.973, 3.496, 24.719], [0.754, 6.835, 19.272], [3.674, 5.24, 22.777], [5.749, 3.526, 19.025], [0.956, 1.746, 22.968], [6.534, 6.996, 24.777], [5.488, 8.766, 19.201], [8.633, 3.656, 15.99], [4.596, 5.531, 11.661], [6.772, 9.852, 17.557], [7.162, 2.702, 16.135], [4.84, 9.604, 14.303], [0.278, 1.799, 14.652], [2.543, 9.2, 12.441], [2.395, 9.297, 17.97], [6.232, 4.219, 14.37], [2.682, 6.529, 13.061], [10.214, 1.897, 16.467], [2.247, 4.755, 11.282], [2.196, 10.444, 11.702], [3.917, 8.216, 13.937], [7.115, 4.694, 19.697], [3.549, 7.195, 17.364], [6.724, 2.027, 17.888], [2.519, 8.456, 15.483], [5.573, 3.94, 12.81], [3.126, 5.306, 12.373], [10.468, 8.759, 19.285], [8.52, 1.202, 16.363], [6.685, 8.457, 18.169], [0.718, 0.565, 17.215], [6.336, 7.328, 17.204], [3.468, 0.574, 11.001], [2.363, 8.124, 16.983], [2.488, 10.218, 20.443]]}, "structure_after_r2SCAN": {"cell_angstrom": [10.5, 10.5, 30.0], "elements": "O O Si O Si O Si O O O O Si O Si O O Si O O O O O O Si O O O O Si O O O Si Si Si O O Si O O Si O Si O O Si Si O O Si O Si Si O Si Si O O O O O O O O O O O Si O O Si Si O O Hf Hf O O O Hf Hf O O O O Hf Hf O Hf O Hf Hf O O O O O O O Hf Hf O O O O O O O O O Hf Hf O O O Hf Hf O O Hf O Hf O O O O Hf O Hf Hf O Hf Hf O O O O O Hf O Hf O O O O O O Nb O O O O O O Nb O P Nb O O O O Nb P O O P O O O P O", "tags": "0000110011101101010100000011000010000101101100111010111101000110010010101112212211121221222121112122111121111221121212222122211122211222121212211111111111111111111111111111", "positions_angstrom": [[2.664, 7.051, 7.433], [5.564, 3.476, 7.904], [6.219, 0.589, 6.934], [2.446, 10.055, 8.844], [8.098, 3.295, 11.45], [5.847, 0.659, 10.175], [6.163, 3.412, 6.403], [1.375, 8.033, 5.4], [3.929, 4.221, 13.439], [6.491, 6.684, 9.938], [7.6, 10.376, 12.789], [8.824, 4.387, 7.222], [9.495, 3.952, 11.317], [4.73, 1.564, 10.895], [7.292, 1.156, 8.046], [0.276, 5.982, 11.596], [5.41, 6.345, 5.91], [3.975, 7.143, 9.78], [6.736, 7.254, 5.601], [9.6, 8.646, 11.834], [0.376, 8.959, 7.651], [8.032, 5.595, 7.901], [9.531, 3.603, 8.462], [0.558, 3.048, 8.484], [3.46, 4.846, 8.482], [6.916, 9.828, 6.199], [6.978, 4.481, 11.594], [7.772, 2.447, 10.135], [0.179, 8.973, 6.053], [4.008, 6.889, 5.216], [3.392, 2.081, 8.504], [5.607, 4.732, 5.586], [0.642, 4.307, 11.374], [7.649, 8.38, 6.392], [3.836, 6.4, 8.36], [9.908, 4.815, 6.081], [5.872, 1.86, 5.937], [8.908, 10.155, 11.826], [5.21, 6.528, 7.509], [0.873, 7.879, 9.928], [0.498, 1.768, 13.06], [7.77, 8.082, 8.002], [5.195, 6.927, 10.858], [9.013, 6.892, 9.968], [9.162, 8.438, 5.754], [3.307, 0.58, 7.882], [7.79, 6.788, 8.972], [9.848, 0.934, 12.25], [0.877, 3.25, 12.621], [0.934, 4.253, 5.975], [1.05, 10.229, 10.636], [4.21, 3.451, 8.768], [7.365, 0.993, 9.649], [5.21, 1.777, 12.432], [1.104, 9.239, 9.131], [6.394, 0.913, 13.387], [0.987, 2.714, 5.354], [4.624, 3.088, 10.329], [1.383, 4.032, 7.505], [1.86, 5.415, 5.342], [4.829, 0.07, 7.63], [1.057, 3.358, 9.988], [8.391, 10.39, 10.268], [2.594, 0.757, 6.427], [7.766, 3.491, 6.422], [1.831, 0.826, 12.792], [0.278, 0.039, 5.546], [2.464, 6.873, 5.813], [5.252, 8.017, 12.006], [0.528, 1.597, 7.735], [10.194, 7.336, 10.952], [1.073, 1.298, 6.206], [4.835, 5.746, 18.604], [1.885, 2.589, 19.58], [8.845, 5.998, 20.398], [2.608, 9.284, 24.077], [1.137, 9.288, 22.683], [8.296, 8.754, 18.429], [9.108, 9.296, 22.476], [2.61, 2.283, 24.076], [9.068, 9.188, 20.327], [10.332, 0.645, 20.814], [7.89, 7.654, 20.727], [1.462, 11.036, 24.498], [0.835, 3.72, 16.97], [2.609, 5.781, 24.074], [10.525, 4.034, 22.961], [10.002, 4.02, 20.752], [7.862, 5.786, 24.061], [3.907, 7.533, 24.447], [5.272, 7.535, 22.971], [3.628, 2.121, 20.402], [3.906, 11.034, 24.452], [5.115, 0.561, 20.788], [7.504, 2.43, 12.738], [5.129, 7.276, 14.756], [9.108, 2.285, 22.479], [7.929, 10.849, 20.048], [1.14, 5.783, 22.678], [5.27, 11.035, 22.974], [3.797, 5.981, 20.293], [10.09, 5.915, 18.736], [4.676, 2.195, 18.75], [2.052, 5.463, 19.402], [3.854, 9.289, 22.491], [6.974, 2.615, 20.131], [10.455, 7.476, 20.817], [4.637, 4.06, 20.685], [6.22, 1.886, 14.693], [6.384, 9.286, 22.678], [5.273, 4.034, 22.971], [0.641, 4.088, 18.871], [9.885, 2.304, 18.657], [6.386, 2.283, 22.684], [6.011, 4.489, 16.77], [10.527, 7.535, 22.96], [4.1, 9.224, 20.275], [9.159, 7.538, 24.429], [6.716, 11.033, 24.496], [7.861, 9.286, 24.063], [9.112, 5.787, 22.476], [5.303, 6.369, 16.625], [1.462, 4.035, 24.498], [9.157, 11.038, 24.439], [3.858, 2.282, 22.49], [2.715, 7.813, 19.935], [1.079, 0.598, 19.05], [1.389, 7.953, 16.993], [7.864, 2.284, 24.067], [10.524, 11.038, 22.964], [3.906, 4.03, 24.447], [6.316, 0.953, 18.975], [8.892, 2.19, 20.399], [6.386, 5.786, 22.677], [6.717, 4.038, 24.492], [1.464, 7.532, 24.492], [4.99, 7.51, 20.921], [9.157, 4.036, 24.432], [0.994, 7.37, 18.955], [3.858, 5.781, 22.49], [5.986, 3.99, 18.845], [1.14, 2.286, 22.682], [6.718, 7.537, 24.49], [5.79, 9.212, 19.007], [8.902, 3.941, 15.996], [4.772, 5.51, 11.684], [6.773, 10.324, 17.201], [7.349, 3.048, 15.945], [5.319, 10.043, 13.744], [0.302, 1.825, 14.625], [2.816, 9.15, 12.199], [2.963, 9.752, 17.785], [6.648, 4.486, 14.376], [3.034, 6.63, 13.177], [10.285, 2.197, 16.389], [2.38, 4.813, 11.498], [2.242, 10.414, 11.63], [4.286, 8.504, 13.696], [7.462, 5.08, 19.421], [3.754, 7.494, 17.085], [6.996, 2.471, 17.731], [3.024, 8.987, 15.255], [5.863, 3.834, 12.978], [3.374, 5.343, 12.506], [10.748, 9.277, 19.085], [8.556, 1.492, 16.004], [6.907, 8.971, 17.888], [0.842, 0.854, 17.099], [6.608, 7.732, 17.048], [3.342, 0.745, 10.881], [2.752, 8.634, 16.756], [2.682, 10.754, 20.245]]}, "run_times": ["melt and quench of 2 cells with the learned potential PET-MAD, 64 runs (172 atoms): 2,159 to 6,848 s each on 4 vCPUs (AMD EPYC, Intel Xeon).", "r²SCAN relaxation, 127 runs (172 atoms): 137 to 785 s each on 16 vCPUs (AMD EPYC, Intel Xeon).", "HSE06 single point, 4 runs (172 atoms): 536 to 922 s each on 16 vCPUs (AMD EPYC, Intel Xeon)."]}